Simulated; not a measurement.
{"material": "amorphous Hf₀.₆Sr₀.₄O₁.₆ on 4H-SiC", "family": "amorphous insulators on GaN and silicon carbide", "design": {"channel": "4H-SiC", "host": "Hf", "guest": "Sr", "share": 0.4, "nitrogen": 0}, "what": "one cell of amorphous Hf₀.₆Sr₀.₄O₁.₆", "formula": "Hf24Sr16O64", "method": "Quenched from the melt with the learned potential PET-MAD, which also gave the vibrations, and relaxed with its cell in r²SCAN (our DFT code). The gap with vibrations is from one snapshot, so its difference from the gap at rest is noisy. A gap is at Γ. It passes over one filled level for every 20 anions, and up to as many empty ones that are spread over fewer than ten atoms. The optical permittivity is from r²SCAN in VASP.", "check_against_measurements": {"summary": "Barriers for holes were compared with 18 photoemission values from three groups, mostly of simple oxides on GaN. A change of insulator within one group's values was 0.63 eV off, against 1.03 eV for predicting no change, but among the metal oxides alone it was hardly better than predicting no change. Barriers for electrons failed the same check (1.6 eV off, no better than no change), and oxynitrides, the interface's own dipole and the other properties are unchecked.", "properties": {"barrier for holes": {"bar": "missed, with an error in a change of 0.63 eV, where 0.5 was allowed and predicting no change gives 1.03", "least_change_taken_as_resolved": "0.65 eV"}}, "failed": {"barrier for electrons": "an error in a change of 1.63 eV, against a bar of 0.50 and 1.60 for predicting no change"}}, "known_limit": "Against 12 measured cases on GaN and SiC, ten of this method's conduction edges were within about 0.8 eV, as often high as low. MgO's was about 3 eV too low, and that of an oxide of Al and Ti 1.5 eV too high. So a change in the barrier for electrons between insulators was no better than predicting none.", "caveats": ["By our own rule, a cell is partly crystallised if its cations' strongest Bragg peak is over half a perfect crystal's. Glassy ones have 0.15 to 0.4 of it, and some lie between.", "The hybrid's gaps of these glasses can miss those of real films by about 2 eV either way. Silica's is 9.9 eV against a measured 8.9 (Afanas'ev and Stesmans, 2000), and MgO's barriers on GaN are 2.3 eV for holes and 0.1 for electrons, against a measured 1.2 and 2.8 (Supardan and colleagues, 2019)."], "quench_ps": 14.1, "partly_crystallised": false, "density_g_cm3": 6.961, "optical_permittivity_zz": 3.496, "gap_ev": {"r2scan": 4.302, "hse06": 5.308, "dielectric_dependent_pbe0": 6.378, "dielectric_dependent_pbe0_with_vibrations": 6.024}, "cations": {"Hf": {"anions_around": 5.75, "median_bond_angstrom": 2.084}, "Sr": {"anions_around": 6.75, "median_bond_angstrom": 2.566}}, "largest_force_left_ev_angstrom": 0.039, "structure_from_learned_potential": {"lattice_angstrom": [[11.683, 0.0, 0.0], [0.0, 11.683, 0.0], [0.0, 0.0, 11.683]], "sites_fractional": [["O", 0.2785, 0.1847, 0.7988], ["O", 0.6825, 0.6986, 0.0336], ["O", 0.317, 0.0818, 0.2824], ["O", 0.9311, 0.4125, 0.7359], ["O", 0.5796, 0.0186, 0.7385], ["O", 0.0885, 0.1035, 0.6403], ["Sr", 0.9531, 0.1971, 0.8392], ["Sr", 0.6659, 0.529, 0.4084], ["Hf", 0.0146, 0.5209, 0.899], ["O", 0.8581, 0.8686, 0.9305], ["Hf", 0.7415, 0.2397, 0.052], ["O", 0.5809, 0.2157, 0.0472], ["O", 0.1352, 0.9245, 0.2533], ["Sr", 0.9878, 0.61, 0.2023], ["Sr", 0.5289, 0.3964, 0.948], ["O", 0.3589, 0.7027, 0.1071], ["Hf", 0.7916, 0.7098, 0.8941], ["Sr", 0.6909, 0.2019, 0.4051], ["O", 0.5507, 0.3586, 0.4435], ["O", 0.7426, 0.4028, 0.0204], ["Hf", 0.951, 0.2583, 0.273], ["Hf", 0.1798, 0.8105, 0.3975], ["Hf", 0.5603, 0.6366, 0.7342], ["O", 0.5159, 0.5759, 0.5626], ["O", 0.043, 0.8276, 0.0687], ["O", 0.4348, 0.6293, 0.8467], ["Hf", 0.485, 0.395, 0.5948], ["O", 0.2478, 0.1851, 0.0638], ["O", 0.3224, 0.4102, 0.5852], ["O", 0.1225, 0.5744, 0.0281], ["Hf", 0.3923, 0.0168, 0.4283], ["O", 0.0672, 0.0393, 0.9439], ["O", 0.9377, 0.6623, 0.8051], ["O", 0.8517, 0.9171, 0.1978], ["Sr", 0.3887, 0.2801, 0.3392], ["O", 0.2383, 0.7647, 0.946], ["Hf", 0.2778, 0.6002, 0.9335], ["O", 0.2683, 0.9617, 0.0762], ["O", 0.7856, 0.5151, 0.5863], ["Hf", 0.4163, 0.5668, 0.1918], ["O", 0.5384, 0.8832, 0.4566], ["O", 0.0786, 0.3172, 0.5383], ["O", 0.7113, 0.5713, 0.8199], ["Sr", 0.1779, 0.3792, 0.1023], ["Hf", 0.2431, 0.0698, 0.927], ["Hf", 0.7285, 0.5528, 0.1027], ["Hf", 0.204, 0.8026, 0.1172], ["O", 0.9623, 0.0969, 0.4095], ["O", 0.17, 0.5459, 0.8117], ["O", 0.354, 0.4794, 0.0313], ["Sr", 0.6806, 0.9792, 0.9139], ["O", 0.5678, 0.4483, 0.7372], ["Hf", 0.755, 0.4228, 0.7394], ["Sr", 0.4475, 0.8292, 0.9423], ["O", 0.5729, 0.9176, 0.0792], ["O", 0.003, 0.09, 0.1773], ["O", 0.7606, 0.2935, 0.6081], ["O", 0.3721, 0.9943, 0.6101], ["O", 0.8666, 0.3343, 0.4004], ["O", 0.0701, 0.8517, 0.6464], ["O", 0.9982, 0.8275, 0.412], ["O", 0.0036, 0.539, 0.4812], ["Hf", 0.4391, 0.7324, 0.4744], ["Hf", 0.9231, 0.4072, 0.5426], ["O", 0.3473, 0.8564, 0.3669], ["O", 0.5153, 0.1065, 0.3555], ["O", 0.5114, 0.23, 0.6777], ["Sr", 0.9021, 0.9858, 0.5881], ["O", 0.4957, 0.6522, 0.3306], ["Hf", 0.6918, 0.1606, 0.6935], ["Sr", 0.0685, 0.8197, 0.8524], ["O", 0.8334, 0.105, 0.9944], ["Sr", 0.6607, 0.8149, 0.2201], ["O", 0.7673, 0.8239, 0.5829], ["O", 0.0572, 0.3598, 0.9233], ["O", 0.5665, 0.5, 0.1472], ["O", 0.3117, 0.4612, 0.2709], ["Sr", 0.4656, 0.0717, 0.1298], ["O", 0.1866, 0.9802, 0.4667], ["O", 0.3003, 0.1743, 0.4907], ["Hf", 0.183, 0.0868, 0.1882], ["O", 0.4212, 0.0469, 0.9067], ["Sr", 0.1816, 0.3521, 0.725], ["O", 0.7798, 0.6085, 0.251], ["O", 0.6974, 0.056, 0.5508], ["O", 0.1694, 0.7037, 0.2632], ["O", 0.7925, 0.2211, 0.2126], ["O", 0.1334, 0.2223, 0.3039], ["Hf", 0.9721, 0.9586, 0.3073], ["Hf", 0.9375, 0.9718, 0.0451], ["Sr", 0.9258, 0.6935, 0.5904], ["Hf", 0.1889, 0.9674, 0.6437], ["O", 0.9955, 0.3956, 0.1972], ["Hf", 0.1335, 0.1662, 0.4762], ["O", 0.4985, 0.774, 0.6399], ["O", 0.8813, 0.5881, 0.0084], ["O", 0.2686, 0.6988, 0.4983], ["O", 0.242, 0.9479, 0.8031], ["Sr", 0.202, 0.5045, 0.446], ["Hf", 0.6238, 0.8993, 0.6078], ["O", 0.7249, 0.2747, 0.8338], ["Hf", 0.4207, 0.0977, 0.7392], ["O", 0.6507, 0.7821, 0.8044], ["O", 0.8192, 0.0706, 0.7516]]}, "structure_after_r2scan": {"lattice_angstrom": [[11.43, 0.203, 0.263], [0.203, 11.585, 0.04], [0.263, 0.04, 12.096]], "sites_fractional": [["O", 0.2684, 0.1885, 0.813], ["O", 0.6526, 0.6563, 0.0256], ["O", 0.3263, 0.0818, 0.2669], ["O", 0.9291, 0.374, 0.6906], ["O", 0.5736, 0.0162, 0.7339], ["O", 0.101, 0.1136, 0.6249], ["Sr", 0.9288, 0.2061, 0.8504], ["Sr", 0.6628, 0.5213, 0.4047], ["Hf", 0.0238, 0.5356, 0.9267], ["O", 0.8508, 0.8557, 0.9438], ["Hf", 0.7256, 0.2323, 0.0817], ["O", 0.5586, 0.2325, 0.0774], ["O", 0.1368, 0.9241, 0.2542], ["Sr", 0.9878, 0.6126, 0.2275], ["Sr", 0.5475, 0.4062, 0.9349], ["O", 0.3633, 0.6981, 0.104], ["Hf", 0.7823, 0.6962, 0.9032], ["Sr", 0.6922, 0.2021, 0.4148], ["O", 0.5354, 0.3587, 0.4391], ["O", 0.7501, 0.3879, 0.0295], ["Hf", 0.9483, 0.2579, 0.2718], ["Hf", 0.1879, 0.8135, 0.3912], ["Hf", 0.5635, 0.6398, 0.7305], ["O", 0.5199, 0.5811, 0.5589], ["O", 0.0369, 0.8243, 0.0785], ["O", 0.4419, 0.6257, 0.8494], ["Hf", 0.4866, 0.387, 0.5975], ["O", 0.2307, 0.1816, 0.0576], ["O", 0.3229, 0.4198, 0.6087], ["O", 0.1313, 0.5795, 0.0486], ["Hf", 0.3972, 0.0239, 0.4139], ["O", 0.0547, 0.0273, 0.9433], ["O", 0.9435, 0.6552, 0.8197], ["O", 0.8447, 0.9172, 0.2101], ["Sr", 0.4325, 0.279, 0.2941], ["O", 0.2417, 0.7687, 0.948], ["Hf", 0.2899, 0.6007, 0.9439], ["O", 0.2632, 0.9585, 0.0744], ["O", 0.7971, 0.522, 0.5725], ["Hf", 0.4187, 0.5626, 0.197], ["O", 0.5623, 0.864, 0.4477], ["O", 0.1018, 0.3319, 0.5172], ["O", 0.7222, 0.5669, 0.8042], ["Sr", 0.187, 0.38, 0.1134], ["Hf", 0.2316, 0.0662, 0.9286], ["Hf", 0.7295, 0.54, 0.1156], ["Hf", 0.2025, 0.7986, 0.1162], ["O", 0.9556, 0.1023, 0.4048], ["O", 0.1811, 0.5468, 0.8339], ["O", 0.3693, 0.4777, 0.0386], ["Sr", 0.6852, 0.9772, 0.8977], ["O", 0.565, 0.4571, 0.7285], ["Hf", 0.7547, 0.421, 0.7126], ["Sr", 0.4689, 0.8115, 0.9553], ["O", 0.5929, 0.9118, 0.074], ["O", 0.9971, 0.0872, 0.1763], ["O", 0.7004, 0.305, 0.5966], ["O", 0.3783, 0.0031, 0.5932], ["O", 0.8691, 0.3398, 0.4015], ["O", 0.0656, 0.8605, 0.6536], ["O", 0.0018, 0.8359, 0.4178], ["O", 0.0203, 0.5557, 0.4627], ["Hf", 0.4452, 0.7312, 0.4797], ["Hf", 0.9422, 0.4202, 0.522], ["O", 0.3594, 0.8589, 0.3663], ["O", 0.5351, 0.0916, 0.3438], ["O", 0.4901, 0.2271, 0.6879], ["Sr", 0.9051, 0.998, 0.5886], ["O", 0.4817, 0.6436, 0.3357], ["Hf", 0.6728, 0.1652, 0.6939], ["Sr", 0.0696, 0.8231, 0.8517], ["O", 0.8139, 0.102, 0.0047], ["Sr", 0.6519, 0.8237, 0.2385], ["O", 0.7721, 0.8308, 0.6008], ["O", 0.0374, 0.371, 0.9165], ["O", 0.5735, 0.4782, 0.1823], ["O", 0.3109, 0.4545, 0.2675], ["Sr", 0.4606, 0.0592, 0.1072], ["O", 0.1914, 0.9873, 0.4589], ["O", 0.3141, 0.1867, 0.4577], ["Hf", 0.1827, 0.0842, 0.1872], ["O", 0.4156, 0.0349, 0.9061], ["Sr", 0.1676, 0.3526, 0.7279], ["O", 0.7713, 0.619, 0.2518], ["O", 0.6965, 0.0612, 0.5538], ["O", 0.1807, 0.7036, 0.2654], ["O", 0.783, 0.2232, 0.2296], ["O", 0.129, 0.2203, 0.295], ["Hf", 0.9673, 0.9616, 0.3093], ["Hf", 0.9244, 0.9628, 0.0535], ["Sr", 0.9352, 0.6993, 0.5964], ["Hf", 0.1919, 0.9671, 0.63], ["O", 0.9868, 0.3967, 0.1941], ["Hf", 0.1459, 0.1743, 0.4631], ["O", 0.5003, 0.7804, 0.6423], ["O", 0.8777, 0.5928, 0.0245], ["O", 0.2682, 0.7115, 0.5046], ["O", 0.248, 0.9658, 0.7833], ["Sr", 0.2296, 0.5032, 0.452], ["Hf", 0.6215, 0.9051, 0.5975], ["O", 0.7136, 0.2844, 0.8174], ["Hf", 0.4045, 0.0844, 0.7423], ["O", 0.6451, 0.7754, 0.8216], ["O", 0.8124, 0.0792, 0.7492]]}, "run_times": ["r²SCAN and HSE06 on the channel's crystal in our DFT code (8 atoms): 8 s on 16 vCPUs (Intel Xeon).", "melt, quench and vibrations of the glass with PET-MAD, 6 runs (104 atoms): 1,737 to 2,028 s each on 4 vCPUs (AMD EPYC).", "r²SCAN relaxation of the glass in our DFT code, 6 runs (104 atoms): 332 to 779 s each on 16 vCPUs (Intel Xeon).", "levels of the glass in our DFT code, once with HSE06 and twice with dielectric-dependent PBE0, 6 runs (104 atoms): 710 to 1,059 s each on 16 vCPUs (Intel Xeon).", "melt and quench of the insulator on the channel with PET-MAD, 10 runs (271 atoms): 1,146 to 1,581 s each on 16 vCPUs (AMD EPYC).", "r²SCAN relaxation of the stack in our DFT code, 10 runs (367 atoms): 189 to 1,115 s each on 16 vCPUs (Intel Xeon)."]}